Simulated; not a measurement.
{"material": "amorphous SiO₂/largely crystalline HfO₂ with an oxide layer of 75% Lu and 25% Ti", "family": "dipole layers between amorphous silica and largely crystalline hafnia", "design": {"dopant": "Lu", "codopant": "Ti", "share": 25}, "added_cations_1e14_per_cm2": {"Lu": 5.44, "Ti": 1.81}, "method": "Learned potentials made this structure. NEP89 quenched the two films, and PET-MAD relaxed them, and then, with every mass set to 25 u, melted the middle of the stack at 5000 K, held it at 3200 K for 4.5 ps, cooled it to 1400 K in 9 ps and then to 100 K, and relaxed it. r²SCAN at 500 eV (PAW, Γ point, dipole correction) then relaxed it for up to 12 steps, towards 0.12 eV/Å. Atoms tagged 0 stayed where the potentials put them, and those tagged 2 moved as one body. The undoped stacks' and crystalline oxides' values were calculated beforehand in the DFT code, with the same PAW files. A threshold shift is the vacuum step of a blank, which is the same stack with a layer of HfO₂, less this stack's.", "check_against_measurements": "This method missed its check: for six elements, differences between mean shifts were 0.32 V off, where 0.25 was allowed and predicting no change gives 0.44. That supports a large change's direction, and not its size. The other quantities are unchecked. No measured shift was compared for Lu. Measured with Ti alone, in other stacks: about +0.25 V for 1 nm of its oxide (Maeng et al., Applied Physics Letters 96, 082905, 2010).", "limits": "There is no silicon channel, gate metal or fixed charge, and the layer was put at the interface by hand. The potentials have no explicit long-range electrostatics. PET-MAD's energies favour large dipoles more than r²SCAN's do, so it probably exaggerates differences between layers. The slab's free faces can set its gap. The melt's height is fixed by an assumed volume for each oxide, which the added thickness mostly repeats.", "note": "This is one small glass. Its step scatters from glass to glass by 0.6 to 1.2 V, depending on the layer, so only the mean of many is a prediction. A state's shares are as the DFT code divides it among the atoms, and another division would give other shares.", "zero_of_the_shifts": "The blank only adds HfO₂ to HfO₂, which should shift nothing, yet its vacuum step lies 0.26 ± 0.05 V from that of the stack with no layer, for an unknown cause. So the zero of these shifts is unsure by about that much, and those from the blank were mostly more negative than the measured ones. This layer's mean shift is negative from the blank and positive from the stack with no layer, so the calculation doesn't show which way it moves a threshold.", "threshold_shift_of_all_cells_V": {"mean": -0.221, "standard_error": 0.071, "cells": 128, "mean_from_the_stack_with_no_layer": 0.044}, "r2SCAN": {"vacuum_step_hafnia_less_silica_eV": -0.278, "slab_gap_eV": 3.084, "highest_filled_state_shares": {"O": 0.94, "Si": 0.0, "Hf": 0.05, "Lu": 0.0, "Ti": 0.0}, "lowest_empty_state_shares": {"O": 0.2, "Si": 0.02, "Hf": 0.0, "Lu": 0.01, "Ti": 0.78}, "threshold_shift_V": -1.183, "largest_force_left_eV_per_angstrom": 0.404, "dopants": {"Lu": {"effective_coordination_number": 5.67, "oxygen_bond_angstrom": 2.234, "share_of_its_oxygens_on_Si": 0.38, "share_of_its_oxygens_on_Hf": 0.58}, "Ti": {"effective_coordination_number": 4.95, "oxygen_bond_angstrom": 1.911, "share_of_its_oxygens_on_Si": 0.36, "share_of_its_oxygens_on_Hf": 0.55}}, "Si_O_Si_bridges": 42, "oxygens_on_one_Si": 12, "O_O_bonds": 0}, "structure_from_the_learned_potentials": {"cell_angstrom": [10.5, 10.5, 29.0], "elements": "O Si O O O O O O O O O O O Si Si Si O O Si Si O O O O Si Si O Si Si O Si O Si O O O O Si O Si Si O O O Si O O O O O Si O O O O O O O Si O Si O Si O O Si Si Si Si O O O Hf O O Hf Hf O O O O O O O O O O O O Hf O O O Hf O Hf O O O O O O Hf O Hf O O Hf Hf Hf O O Hf O O O Hf Hf O O O O Hf O Hf Hf O Hf O Hf O Hf O O Hf Hf O O O Hf O O O Hf O Lu Ti Lu O O O O O O O Lu Lu Lu O O Ti O O O Lu", "tags": "011001110001000011001101111100011001001110000010100101100001111000110011111211222221112122211112112122211122112122221122112121221122211222111212111111111111111111111", "positions_angstrom": [[9.02, 7.674, 6.116], [8.344, 0.016, 11.913], [1.774, 9.469, 9.738], [6.569, 7.898, 8.726], [5.704, 0.952, 7.768], [8.813, 8.067, 15.24], [5.589, 8.054, 12.121], [2.617, 1.368, 10.176], [7.184, 9.766, 6.179], [5.627, 4.313, 5.55], [6.888, 3.154, 7.435], [0.08, 8.193, 13.202], [9.786, 10.264, 6.076], [10.114, 6.482, 6.454], [3.222, 9.884, 6.397], [6.782, 3.162, 5.807], [8.035, 9.907, 13.355], [5.283, 9.151, 18.049], [4.653, 4.762, 6.816], [9.652, 3.538, 6.091], [5.88, 6.036, 10.508], [1.314, 7.276, 10.842], [3.261, 10.345, 7.949], [5.843, 2.679, 9.835], [5.749, 6.363, 12.084], [2.293, 7.938, 9.748], [9.78, 0.783, 11.934], [10.343, 8.271, 14.839], [9.175, 4.836, 8.713], [6.327, 1.685, 5.316], [5.993, 0.391, 6.244], [5.994, 9.752, 10.039], [4.872, 8.957, 10.925], [0.166, 2.249, 5.95], [3.303, 5.57, 6.392], [10.244, 5.812, 12.278], [5.41, 5.811, 7.782], [2.508, 6.942, 6.809], [4.508, 1.84, 11.875], [6.074, 2.25, 11.398], [7.467, 9.111, 9.389], [2.224, 7.022, 8.401], [3.272, 8.268, 6.316], [9.987, 6.098, 8.046], [8.67, 9.215, 6.607], [1.891, 0.118, 5.775], [8.351, 9.338, 10.733], [4.352, 3.371, 7.653], [3.841, 9.949, 11.686], [10.084, 5.055, 5.644], [0.534, 0.724, 6.479], [9.679, 4.358, 10.161], [1.067, 7.062, 6.097], [2.726, 4.238, 14.006], [6.276, 3.297, 12.59], [8.748, 9.251, 8.228], [8.274, 3.358, 5.235], [9.363, 3.619, 7.674], [5.638, 2.512, 8.241], [4.384, 5.619, 12.515], [3.177, 0.918, 11.654], [5.38, 4.263, 14.883], [10.123, 4.305, 11.715], [4.597, 10.316, 5.676], [0.81, 0.624, 8.108], [6.348, 6.304, 8.982], [3.263, 5.702, 13.698], [0.805, 7.021, 12.349], [2.168, 0.381, 8.998], [7.698, 5.417, 8.977], [7.208, 1.12, 11.472], [3.893, 7.956, 10.102], [2.589, 7.664, 16.192], [0.202, 8.998, 20.092], [7.31, 1.052, 19.603], [1.983, 0.82, 23.332], [1.888, 9.987, 19.592], [2.011, 3.715, 18.118], [3.732, 7.219, 23.764], [3.732, 10.026, 23.705], [7.231, 10.028, 23.712], [7.234, 1.969, 23.763], [3.733, 4.777, 23.71], [1.972, 1.248, 17.488], [0.341, 3.602, 20.142], [3.326, 9.424, 15.586], [8.973, 4.823, 21.756], [3.51, 6.384, 17.432], [8.982, 7.544, 21.949], [8.982, 0.822, 23.335], [5.481, 10.071, 21.751], [7.664, 2.155, 15.542], [6.313, 7.313, 16.169], [5.621, 10.484, 19.639], [0.433, 6.136, 19.465], [1.983, 6.071, 23.337], [8.334, 6.607, 18.714], [3.733, 8.897, 20.183], [8.972, 10.072, 21.75], [5.071, 3.952, 17.885], [7.231, 4.779, 23.718], [5.482, 4.823, 21.755], [5.484, 0.822, 23.336], [0.346, 0.923, 19.666], [5.388, 4.899, 19.686], [2.444, 8.603, 18.08], [3.732, 1.967, 23.762], [0.234, 3.408, 22.237], [5.399, 5.507, 16.398], [1.946, 5.016, 19.684], [1.98, 4.819, 21.754], [9.258, 1.305, 17.663], [3.735, 8.657, 22.234], [1.984, 2.292, 21.945], [5.483, 7.544, 21.951], [1.98, 10.068, 21.749], [4.947, 10.455, 16.317], [9.194, 5.129, 19.592], [0.23, 10.026, 23.702], [0.234, 7.219, 23.762], [3.619, 6.203, 20.022], [3.617, 0.877, 19.644], [0.233, 8.656, 22.232], [8.54, 9.432, 17.718], [7.233, 3.412, 22.239], [8.975, 10.358, 19.455], [7.234, 7.22, 23.765], [3.734, 3.408, 22.236], [5.706, 6.617, 18.688], [0.316, 2.437, 18.362], [0.234, 1.968, 23.761], [8.981, 6.073, 23.34], [5.485, 2.294, 21.95], [7.16, 8.979, 19.97], [7.222, 7.951, 17.928], [5.484, 6.072, 23.34], [8.983, 2.296, 21.948], [0.232, 4.777, 23.708], [0.804, 7.204, 15.6], [3.625, 2.389, 18.319], [3.971, 1.495, 15.391], [1.983, 7.542, 21.947], [7.204, 4.061, 19.935], [7.232, 8.661, 22.236], [0.126, 1.793, 14.651], [1.877, 0.689, 15.325], [4.003, 7.595, 18.851], [7.026, 8.168, 14.229], [6.583, 9.955, 15.506], [5.371, 1.29, 17.814], [0.27, 9.753, 15.369], [7.254, 4.719, 16.45], [3.882, 6.509, 14.991], [2.183, 1.182, 12.91], [0.953, 3.384, 11.823], [8.704, 0.259, 15.728], [7.448, 2.862, 17.564], [4.279, 2.914, 13.833], [9.341, 3.838, 18.086], [9.207, 3.466, 12.8], [0.198, 2.034, 12.878], [3.789, 3.558, 20.082], [2.128, 6.715, 13.192], [6.921, 6.178, 13.174], [7.494, 3.931, 14.334]]}, "structure_after_r2SCAN": {"cell_angstrom": [10.5, 10.5, 29.0], "elements": "O Si O O O O O O O O O O O Si Si Si O O Si Si O O O O Si Si O Si Si O Si O Si O O O O Si O Si Si O O O Si O O O O O Si O O O O O O O Si O Si O Si O O Si Si Si Si O O O Hf O O Hf Hf O O O O O O O O O O O O Hf O O O Hf O Hf O O O O O O Hf O Hf O O Hf Hf Hf O O Hf O O O Hf Hf O O O O Hf O Hf Hf O Hf O Hf O Hf O O Hf Hf O O O Hf O O O Hf O Lu Ti Lu O O O O O O O Lu Lu Lu O O Ti O O O Lu", "tags": "011001110001000011001101111100011001001110000010100101100001111000110011111211222221112122211112112122211122112122221122112121221122211222111212111111111111111111111", "positions_angstrom": [[9.02, 7.674, 6.116], [8.63, 0.133, 11.711], [1.779, 9.483, 9.749], [6.569, 7.898, 8.726], [5.704, 0.952, 7.768], [8.933, 8.21, 15.323], [5.705, 8.113, 12.0], [2.742, 1.382, 10.112], [7.184, 9.766, 6.179], [5.627, 4.313, 5.55], [6.888, 3.154, 7.435], [0.017, 8.143, 13.224], [9.786, 10.264, 6.076], [10.114, 6.482, 6.454], [3.222, 9.884, 6.397], [6.782, 3.162, 5.807], [8.6, 10.146, 13.234], [5.764, 9.46, 17.608], [4.653, 4.762, 6.816], [9.652, 3.538, 6.091], [5.827, 6.008, 10.464], [1.314, 7.298, 10.828], [3.261, 10.345, 7.949], [5.911, 2.701, 9.798], [5.831, 6.422, 12.016], [2.304, 7.952, 9.738], [10.056, 0.879, 11.461], [10.492, 8.286, 14.886], [9.175, 4.836, 8.713], [6.327, 1.685, 5.316], [5.993, 0.391, 6.244], [6.034, 9.811, 9.968], [4.917, 8.987, 10.835], [0.166, 2.249, 5.95], [3.303, 5.57, 6.392], [10.41, 5.768, 12.317], [5.41, 5.811, 7.782], [2.508, 6.942, 6.809], [4.708, 1.806, 11.832], [6.238, 2.273, 11.322], [7.485, 9.111, 9.368], [2.224, 7.022, 8.401], [3.272, 8.268, 6.316], [9.987, 6.098, 8.046], [8.67, 9.215, 6.607], [1.891, 0.118, 5.775], [8.383, 9.329, 10.712], [4.352, 3.371, 7.653], [3.902, 9.952, 11.631], [10.084, 5.055, 5.644], [0.534, 0.724, 6.479], [9.754, 4.411, 10.134], [1.067, 7.062, 6.097], [2.783, 4.396, 13.962], [6.435, 3.424, 12.396], [8.748, 9.251, 8.228], [8.274, 3.358, 5.235], [9.363, 3.619, 7.674], [5.638, 2.512, 8.241], [4.475, 5.725, 12.534], [3.346, 0.951, 11.578], [5.6, 4.401, 14.693], [10.311, 4.316, 11.637], [4.597, 10.316, 5.676], [0.81, 0.624, 8.108], [6.348, 6.304, 8.982], [3.325, 5.862, 13.692], [0.861, 7.063, 12.356], [2.168, 0.381, 8.998], [7.698, 5.417, 8.977], [7.403, 1.173, 11.369], [3.916, 7.981, 10.051], [2.682, 7.894, 16.06], [0.656, 9.565, 19.561], [7.743, 1.612, 19.085], [2.482, 1.416, 22.85], [2.325, 10.609, 19.121], [2.491, 4.04, 17.637], [4.231, 7.815, 23.281], [4.231, 10.622, 23.222], [7.73, 10.624, 23.23], [7.733, 2.566, 23.28], [4.231, 5.373, 23.227], [2.364, 1.425, 17.309], [0.856, 4.211, 19.661], [3.572, 9.568, 15.272], [9.471, 5.419, 21.274], [3.521, 6.64, 17.417], [9.48, 8.141, 21.466], [9.48, 1.419, 22.852], [5.98, 10.667, 21.268], [7.957, 2.475, 15.322], [6.434, 7.664, 15.596], [6.118, 10.907, 19.163], [0.948, 6.66, 18.885], [2.482, 6.667, 22.854], [8.728, 7.088, 18.248], [4.277, 9.474, 19.698], [9.47, 10.668, 21.268], [5.621, 4.254, 17.532], [7.729, 5.375, 23.235], [5.98, 5.419, 21.273], [5.982, 1.418, 22.854], [0.742, 1.519, 19.402], [5.886, 5.383, 19.253], [2.862, 9.046, 17.761], [4.231, 2.563, 23.28], [0.732, 4.004, 21.754], [5.77, 5.794, 16.072], [2.515, 5.58, 19.098], [2.479, 5.415, 21.272], [9.775, 1.703, 17.282], [4.233, 9.253, 21.751], [2.482, 2.888, 21.462], [5.981, 8.14, 21.468], [2.479, 10.664, 21.267], [5.224, 10.635, 15.93], [9.722, 5.672, 19.116], [0.729, 10.623, 23.22], [0.732, 7.815, 23.28], [4.21, 6.764, 19.766], [4.129, 1.43, 19.324], [0.732, 9.252, 21.75], [8.731, 9.971, 17.263], [7.731, 4.009, 21.757], [9.415, 10.83, 19.018], [7.733, 7.817, 23.282], [4.232, 4.004, 21.754], [6.081, 6.974, 18.042], [0.759, 2.92, 18.019], [0.733, 2.564, 23.279], [9.48, 6.669, 22.857], [5.984, 2.891, 21.468], [7.665, 9.537, 19.578], [7.673, 8.292, 17.199], [5.982, 6.668, 22.858], [9.481, 2.892, 21.466], [0.73, 5.373, 23.225], [0.92, 7.162, 15.579], [4.111, 2.78, 17.915], [4.149, 1.703, 15.128], [2.481, 8.138, 21.464], [7.702, 4.57, 19.491], [7.731, 9.258, 21.754], [0.283, 1.701, 14.388], [2.134, 0.772, 15.167], [4.437, 8.063, 18.504], [7.367, 8.406, 13.838], [6.81, 10.239, 14.982], [5.729, 1.551, 17.334], [0.648, 9.703, 15.328], [7.622, 5.18, 16.008], [3.972, 6.644, 14.962], [2.333, 1.259, 12.791], [1.166, 3.433, 11.658], [8.994, 0.646, 15.389], [7.895, 3.239, 17.34], [4.417, 3.159, 13.634], [9.77, 4.289, 17.669], [9.415, 3.404, 12.653], [0.414, 2.015, 12.629], [4.245, 4.129, 19.598], [2.242, 6.919, 13.152], [7.124, 6.279, 12.957], [7.719, 4.158, 14.074]]}, "run_times": ["melt and quench of 2 cells with the learned potential PET-MAD, 64 runs (165 atoms): 2,186 to 5,502 s each on 4 vCPUs (AMD EPYC, Intel Xeon).", "r²SCAN relaxation, 128 runs (165 atoms): 105 to 862 s each on 16 vCPUs (AMD EPYC, Intel Xeon).", "HSE06 single point, 4 runs (165 atoms): 472 to 562 s each on 16 vCPUs (AMD EPYC)."]}